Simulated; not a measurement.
{"formula": "BiTi8O7", "space_group": "Cmmm", "property": "surface energy and work function", "of": {"face": "(0 1 0)", "terminations": ["BiTi2O, with 2 O at 2.03 Å beneath it as cut", "2 O, with 2 Ti at 0.86 Å beneath it as cut"]}, "method": {"name": "r²SCAN on a slab", "program": "dft", "known_error": "In our r²SCAN tests on four faces of Fe and Ni, work functions were 0.25 to 1.0 eV too low, and Fe's mean surface energy matched measurement; other magnets' are untested."}, "notes": ["The slab was started in the crystal's magnetic order, and no other was tried at the face.", "The surface stress is rough: in our test on one face of a metal, it went from 0.8 to 1.9 N/m with the mesh and the thickness.", "The cut breaks 8.5 Bi–Ti (3.23 Å) and 8.5 Ti–O (2.03 Å) bonds per nm², for the two new faces together.", "The slab's two sides differ, so its energy and stress are their means, and any pair of numbers is in the order of the terminations.", "The slab is bare and stoichiometric. A learned potential (PET-OMat) chose its cut and starting positions, from which r²SCAN relaxed it, with its middle held. A reconstruction may have been missed, and no other thickness was tried.", "The values leave out spin–orbit coupling.", "The remaining notes are on the crystal's structure and ground state.", "Without a U, r²SCAN can turn an insulating oxide or halide with moments into a metal."], "caution": "The crystal's structure or ground state is in some doubt; see the notes after the results.", "structure": {"cell": {"a": 7.791, "b": 16.872, "c": 3.02}, "sites": [["Bi", "2a", 0, 0, 0], ["Ti", "4h", 0.328, 0, 0.5], ["Ti", "4j", 0, 0.2957, 0.5], ["Ti", "8p", 0.1841, 0.1713, 0], ["O", "2b", 0.5, 0, 0], ["O", "4j", 0, 0.1778, 0.5], ["O", "8q", 0.1777, 0.3795, 0.5]], "relaxed_in": "r²SCAN", "starting_structure": "a calculated one from the Materials Project", "slab": {"atoms": 32, "thickness_A": 16.9, "surface_cell": {"a": 3.02, "b": 7.79, "gamma": 90.0}}}, "values": {"mean_surface_energy_J_per_m2": 0.86, "work_function_eV": [2.93, 4.16], "mean_tensile_surface_stress_averaged_over_directions_N_per_m": 1.3, "outer_atoms_move_out_from_slab_middle_A": [{"Bi": 0.29, "Ti": -0.11, "O": 0.17}, {"O": -0.12}]}, "ground_state": {"method": "r²SCAN", "program": "dft", "energy_above_hull_meV_per_atom": 29, "magnetic_order": "ferromagnetic", "kind_of_order_is_decided_in_this_method": false}, "notes_on_the_results": {"notes": ["The remaining notes are on the crystal's structure and ground state.", "The magnetic order is undecided, since the lowest states are too close to rank with confidence. DFT often gives a metal weak moments that the real one lacks, so this one's may not be real."]}, "run_times": {"this_property": ["The learned potential PET-OMat, first guess at the structure, which DFT may not use (16 atoms): 10 s on 4 vCPUs (AMD EPYC).", "The learned potential PET-OMat, screening and relaxations of candidate slabs, 3 runs (at most 96 atoms): from 94 s (1 face) to 2.7 min (12 faces) on 16 vCPUs (AMD EPYC), summing to 6.0 min.", "r²SCAN relaxation in a fixed cell, 3 runs (spin-polarised, cell with vacuum): from 6.9 min (32 atoms, 60 k-points, 6 steps) to 67 min (96 atoms, 18 k-points, 9 steps) on 16 vCPUs (AMD EPYC), summing to 1.7 h.", "r²SCAN relaxation in a fixed cell, 2 runs (spin-polarised, cell with vacuum, 7 steps): 39 min (32 atoms, 48 k-points) and 4.2 h (64 atoms, 24 k-points) on 32 vCPUs.", "r²SCAN single point, 8 runs (spin-polarised): from 75 s (16 atoms, 1,008 k-points) to 20 min (48 atoms, 72 k-points, cell with vacuum) on 16 vCPUs, summing to 47 min.", "r²SCAN single point, 2 runs (spin-polarised, cell with vacuum): 12 min (96 atoms, 36 k-points) and 2.1 h (64 atoms, 54 k-points) on 32 vCPUs (Intel Xeon).", "r²SCAN relaxation in a fixed cell, with its SCF unconverged, 2 runs (spin-polarised, cell with vacuum): 18 min (32 atoms, 48 k-points, 2 steps) and 45 min (64 atoms, 24 k-points) on 16 vCPUs (AMD EPYC).", "r²SCAN single point, with its SCF unconverged (64 atoms, 54 k-points, spin-polarised, cell with vacuum): 76 min on 16 vCPUs (AMD EPYC).", "Together these used 307 vCPU-hours.", "These runs were for 5 cuts of its faces together."]}}